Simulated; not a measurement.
{"material": "A free film of antipolar orthorhombic (Pbca) Hf0.5Zr0.5O2 with (210) faces, 7 layers of cations thick, at its crystal's own lattice, bare", "series": ["A free film of antipolar orthorhombic (Pbca) Hf0.5Zr0.5O2 with (210) faces, at its crystal's own lattice, bare. What changes is the thickness.", "A free film of Hf0.5Zr0.5O2 with faces that come from the fluorite cube's {110}, 7 layers of cations thick, at its crystal's own lattice, bare. What changes is the phase and its face.", "A free film of a compound in the phase antipolar orthorhombic (Pbca) with (210) faces, 7 layers of cations thick, at its crystal's own lattice, bare. What changes is the compound."], "method": "Plane-wave PAW DFT in VASP 6.6.1, with static nuclei and a 600 eV cutoff, on a neutral periodic film of Zr14Hf14O56 with 14 Å of vacuum and a dipole correction. It was cut from the crystal's r²SCAN+rVV10 structure (indexed on a cell of 10.024, 5.238 and 5.063 Å at 90.0°, 90.0° and 90.0°), with a face of 5.063 × 14.499 Å at 90.0°. Hf and Zr fill alternate planes, which cross the film. Energies are on a 2×1 k-mesh that is shifted off Γ. Levels are on a 2×2 one with Γ, which can miss a band's edge, and so are HSE06's energies, as differences from r²SCAN+rVV10's. One-shot HSE06 is HSE06's energy and levels on r²SCAN+rVV10's orbitals, without self-consistency. There is no vibrational energy, substrate or electrode. The learned potential PET-MAD, with an electrostatic term of ours, relaxed 3850 arrangements of a face on 6 cuts of the crystal, with the inside held, and then 99 whole films. It also relaxed 8 starts made from the forms that like films take at another thickness or strain, in a smaller cell or in a like compound, or from its own with Hf and Zr exchanged. With steps from PET-MAD, r²SCAN+rVV10 relaxed 4 structures, and this is the lowest that keeps the phase. The others ended +0.00, +0.35 and +0.37 eV from it. No larger cell was searched, and no other phase unless this film or a like one fell into it. Every atom was free, with no symmetry. The other functionals' values are single points on that structure and on its crystal's. By our own marks, a film keeps its phase if at most a twentieth of its middle layers' bonds break, as few are new, and as vectors they lie within 0.35 Å of the crystal's on average. A bond that moves by over 1.2 Å counts as broken.", "known_errors": ["r²SCAN+rVV10's bare surface energies, as means over Wulff shapes, against 17 measured on oxides, nearly all by calorimetry on powders: 28% off on average (our mark is 25%), and 7 are too large in size; the changes between them are 79% off (mark 50%), and 37 of 49 go the right way. This missed our marks. The measurements disagree too: monoclinic ZrO2 has 3.45 J/m² by its heat of solution (Radha et al., 2009), and 1.93 by that of adsorbing water (Drazin and Castro, 2015).", "r²SCAN+rVV10's shifts of the outer atoms, against 18 from diffraction on TiO2, Al2O3, MgO and ZnO: 64% off on average (our mark is 40%), and 12 are too large in size; 16 of 18 have the right sign. This missed our marks.", "The crystals' ionisation energies in HSE06, one-shot or self-consistent, against 9 from photoemission on oxides and GaN: 7% off on average (our mark is 10%), and 3 are too large in size; the changes between them are 71% off (mark 50%), and 24 of 27 go the right way. This missed our marks.", "A search with twice the effort, from another seed, found a lower form, by over 0.02 J/m², in 0 of 40 bare films that keep their phase. The largest gain was 0.00 J/m², or 0% of their mean surface energy.", "The records give the forms so found, but a film with no such start may have missed as much.", "In PBEsol, Quantum ESPRESSO's energies for each area differ from VASP's by 1.1% on average, in 82 of our bare films.", "On average over the 306 of our bare Hf0.5Zr0.5O2 films that had both, one-shot HSE06 differs from self-consistent HSE06 by 0.2% in the energy for each area, +0.05 eV (+0.6%) in the ionisation energy and +0.13 eV (+2.4%) in the gap."], "thickness_at_the_crystal's_density_nm": 1.27, "r²SCAN+rVV10_phase": "Of the 134 bonds that its middle has as cut, it has broken 0, and it has made 0 new. As vectors they lie 0.08 Å from the crystal's. The coordination there is 6.8. So it keeps its phase.", "energies": {"about": "The film's energy over that of its crystal, for the area of its two faces, so it's their mean.", "surface_energy_J_per_m2": {"r²SCAN+rVV10": 2.032, "r²SCAN": 1.781, "PBEsol": 1.67, "LDA": 1.897, "one-shot HSE06": 1.649, "spread_as_percent_of_the_main_value": 19}, "the_compound's_usual_phase": "monoclinic (P2₁/c)", "the_film's_energy_over_that_phase's_crystal_meV_per_cation": {"r²SCAN+rVV10": 687.2, "r²SCAN": 624.0, "PBEsol": 587.7, "LDA": 648.1, "one-shot HSE06": 594.9}, "its_own_crystal's_part_of_that_meV_per_cation": {"r²SCAN+rVV10": 22.0, "r²SCAN": 41.3, "PBEsol": 41.1, "LDA": 27.2, "one-shot HSE06": 55.1}}, "r²SCAN+rVV10_stress": {"about": "The film's stress beyond its crystal's, as the mean of its two faces. It's positive where a face would shrink, and x is along the cell's first axis.", "surface_stress_N_per_m": {"xx": -1.92, "yy": 3.54, "xy": 0.0}}, "levels_eV": {"the_top's_vacuum_over_the_bottom's": {"r²SCAN+rVV10": -0.24, "r²SCAN": -0.25, "PBEsol": -0.24, "LDA": -0.22}, "about_the_edges": "Against the vacuum beside each face. The film's own edges are its last filled and first empty levels, wherever in the film they lie. The crystal's edges are those of the bulk, placed by the mean potential at the middle layers' cations, so they leave out surface states and confinement.", "the_film's_own_edges": {"r²SCAN+rVV10": {"top": {"ionisation_energy": 5.34, "electron_affinity": 1.79}, "bottom": {"ionisation_energy": 5.59, "electron_affinity": 2.04}, "gap": 3.55}, "one-shot HSE06": {"top": {"ionisation_energy": 6.12, "electron_affinity": 1.32}, "bottom": {"ionisation_energy": 6.36, "electron_affinity": 1.56}, "gap": 4.8}}, "the_crystal's_edges": {"r²SCAN+rVV10": {"top": {"ionisation_energy": 6.27, "electron_affinity": 1.72}, "bottom": {"ionisation_energy": 6.51, "electron_affinity": 1.96}, "gap": 4.55}, "one-shot HSE06": {"top": {"ionisation_energy": 7.03, "electron_affinity": 1.24}, "bottom": {"ionisation_energy": 7.27, "electron_affinity": 1.48}, "gap": 5.79}}}, "r²SCAN+rVV10_structure": {"about": "Coordinations are Hoppe's effective ones, with their weighted bond lengths. An anion's charge is Bader's, with its hydrogens'. A face's anions are those down to 1.2 Å under its outer layer of cations.", "space_group_within_0.05_A": "Pc", "its_cut_leaves_two_like_faces": false, "the_crystal": {"coordination": 6.9, "bond_A": 2.141, "bader_charge_e": 2.67, "anions": ["8 O on 3 cations at 2.11 Å, -1.33 e", "8 O on 4 cations at 2.18 Å, -1.34 e"]}, "layers_of_cations_from_the_top": {"coordination": [5.3, 6.7, 6.9, 6.8, 6.8, 6.7, 4.5], "bond_A": [2.069, 2.138, 2.137, 2.141, 2.141, 2.143, 2.04], "bader_charge_e": [2.58, 2.66, 2.67, 2.67, 2.67, 2.66, 2.58]}, "spacings_between_them_A": [1.292, 2.213, 1.516, 2.04, 1.674, 1.827], "their_changes_from_the_crystal's_percent": [-17.2, 7.4, -2.9, -1.0, 7.3, -11.4], "each_face's_anions_and_any_foreign_ones_inside": {"top": ["2 O on 2 cations at 2.00 Å, -1.25 e", "8 O on 3 cations at 2.11 Å, -1.32 e"], "bottom": ["4 O on 2 cations at 2.00 Å, -1.27 e", "4 O on 3 cations at 2.16 Å, -1.32 e"]}, "cell_A": [[5.063, 0.0, 0.0], [0.0, 14.499, 0.0], [0.0, 0.0, 25.8]], "fractional_positions": {"O": "0.0031 0.6102 0.7296; 0.4914 0.1102 0.7295; 0.0994 0.8054 0.7285; 0.3952 0.3054 0.7285; 0.5192 0.6238 0.7265; 0.9753 0.1238 0.7265; 0.6010 0.8728 0.7095; 0.8935 0.3729 0.7094; 0.1053 0.9778 0.6818; 0.3891 0.4778 0.6818; 0.5019 0.7299 0.6480; 0.9926 0.2299 0.6480; 0.6044 0.0342 0.6449; 0.8900 0.5343 0.6449; 0.4978 0.2253 0.6442; 0.9967 0.7254 0.6442; 0.9991 0.8739 0.5925; 0.4953 0.3739 0.5925; 0.3729 0.5692 0.5906; 0.1214 0.0692 0.5906; 0.5001 0.8817 0.5875; 0.9943 0.3817 0.5875; 0.8639 0.6317 0.5536; 0.6303 0.1317 0.5536; 0.1217 0.2360 0.5412; 0.3727 0.7360 0.5412; 0.9923 0.4841 0.5076; 0.5019 0.9841 0.5076; 0.8692 0.8027 0.5071; 0.6251 0.3027 0.5071; 0.4908 0.4891 0.5048; 0.0034 0.9891 0.5048; 0.4957 0.6357 0.4507; 0.9986 0.1357 0.4507; 0.1337 0.3272 0.4488; 0.3605 0.8272 0.4488; 0.9938 0.6439 0.4473; 0.5005 0.1438 0.4473; 0.6375 0.3944 0.4127; 0.8566 0.8944 0.4127; 0.1251 0.4957 0.4028; 0.3692 0.9957 0.4028; 0.6265 0.5637 0.3673; 0.8678 0.0637 0.3673; 0.5082 0.2459 0.3662; 0.9863 0.7459 0.3662; 0.4801 0.7523 0.3642; 0.0144 0.2523 0.3642; 0.1374 0.5798 0.3127; 0.3570 0.0799 0.3126; 0.0010 0.3955 0.3049; 0.4933 0.8955 0.3049; 0.5157 0.3974 0.3045; 0.9785 0.8974 0.3045; 0.7017 0.6604 0.2705; 0.7926 0.1604 0.2704", "Hf": "0.7425 0.0057 0.7133; 0.7519 0.5057 0.7133; 0.2561 0.6120 0.6647; 0.2383 0.1120 0.6647; 0.7411 0.7579 0.5801; 0.7533 0.2579 0.5801; 0.2476 0.3687 0.5203; 0.2468 0.8687 0.5203; 0.7540 0.5181 0.4418; 0.7403 0.0181 0.4417; 0.2450 0.6305 0.3809; 0.2493 0.1305 0.3809; 0.7360 0.7823 0.3067; 0.7583 0.2823 0.3066", "Zr": "0.7718 0.7349 0.7123; 0.7227 0.2349 0.7123; 0.2477 0.8493 0.6608; 0.2467 0.3493 0.6607; 0.7377 0.4956 0.5737; 0.7566 0.9956 0.5737; 0.2423 0.6108 0.5160; 0.2520 0.1108 0.5160; 0.7344 0.7623 0.4364; 0.7599 0.2623 0.4364; 0.2622 0.3779 0.3675; 0.2321 0.8779 0.3675; 0.7815 0.5311 0.3002; 0.7129 0.0311 0.3001"}}, "run_times": ["a crystal's r²SCAN+rVV10 relaxation in VASP, with steps from PET-MAD, 2 runs (12 to 24 atoms): 255 to 538 s each on 16 vCPUs (AMD EPYC).", "a search of the faces with the learned potential PET-MAD, 6 runs (84 atoms): 705 to 2,765 s each on 16 vCPUs (AMD EPYC, Intel Xeon).", "a film's r²SCAN+rVV10 relaxation in VASP, with steps from PET-MAD, 4 runs (84 atoms): 738 to 1,362 s each on 32 vCPUs (AMD EPYC, Intel Xeon).", "relaxations with the learned potential PET-MAD, 4 runs (84 atoms): 44 to 105 s each on 8 vCPUs (AMD EPYC, Intel Xeon).", "a film's single points in VASP, in r²SCAN+rVV10, r²SCAN, PBEsol and the LDA, with Bader's charges by critic2 (84 atoms): 1,204 s on 32 vCPUs (AMD EPYC).", "a film's one-shot HSE06 single point in VASP, after one in r²SCAN+rVV10 (84 atoms): 3,599 s on 32 vCPUs (Intel Xeon).", "a crystal's single points in VASP, in r²SCAN+rVV10, r²SCAN, PBEsol and the LDA, with Bader's charges by critic2, 3 runs (12 to 24 atoms): 291 to 362 s each on 16 vCPUs (AMD EPYC, Intel Xeon).", "a crystal's one-shot HSE06 single point in VASP, after one in r²SCAN+rVV10, 2 runs (24 atoms): 251 to 497 s each on 16 vCPUs (AMD EPYC, Intel Xeon).", "a crystal's one-shot HSE06 single point in VASP, after one in r²SCAN+rVV10 (12 atoms): 210 s on 8 vCPUs (AMD EPYC)."]}